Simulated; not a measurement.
{"step": "RhCl(CO)2* → Rh(CO)2* + Cl*", "covered_by": "H*, 6 in the cell, or 6.0 a nm²", "face": "Rh(111)", "about": "Part of a network of reactions for the thermal atomic layer deposition of Rh on itself. The slab was cut from the crystal at rev-vdW-DF2's lattice (a = 3.811 Å), and is 6.6 Å thick, with its lowest 50% of atoms held. In rev-vdW-DF2's tests of this slab with Cl, CO and an adatom, a finer k-mesh than the energies' moved an energy of adsorption by up to 0.01 eV (0.6%), a wider cell (where the site was the same) by 0.04 eV (2.1%), and more held layers by 0.06 eV (3.0%), where the percentages are of those energies' mean size. The clean slab has no moment in rev-vdW-DF2, but r²SCAN+rVV10 has a magnetic state that is 3 meV an atom lower, which isn't used.", "method": "Plane-wave PAW DFT in our DFT code. rev-vdW-DF2 made the structures and vibrations, from starts that learned potentials proposed, and r²SCAN+rVV10, optB88-vdW and RPBE are single points on those structures. optB88-vdW is close kin to rev-vdW-DF2, so their agreement shows little. RPBE has no dispersion, so it binds large fragments too weakly, to the slab and to each other. A star marks what is adsorbed. Energies are electronic, with no zero-point energy unless they say so. PET-MAD ran with D3 dispersion. The slab is Rh64, with its lowest 32 atoms held, in a cell of 1.01 nm² by 22.5 Å, with a dipole correction. Its k-mesh is 2×2 shifted for structures and 3×3 shifted for energies, which are extrapolated from a Gaussian smearing of 0.2 eV. Each energy had a search for lower electronic states. rev-vdW-DF2's also tested for a magnet, and the other methods have spin only where it found one. In a bond or a structure the slab's atoms are marked (s) and the layer's (l), and z is from the slab's highest atom under the layer alone. Atoms count as bonded within 1.22 times the sum of their covalent radii plus 0.1 Å, and hollows of different stacking aren't told apart. Wavenumbers are with the slab held still, so by the reduced mass the stretch of a bond to one of its atoms is too low, by up to about half where that atom is much the lighter. The layer is held still too, so the stretch of a heavy atom's bond to one of its light atoms can be several times too low. The layer's copies are spectators, and whatever the equation names is added to them. Every structure has that same count, which stay whole on the slab but are arranged anew, and its energy is taken against the layer alone, as its own search arranged it, which needn't be the lowest way. What is added can squeeze the spectators into the rest of a small cell, which can cost more than on a wide face at this coverage. Only a metal atom that is added, bare or in a complex, may bond to spectators, and not if one of its ligands is their like. Any other bond to one counts as another species, and so as another step. Whether such a layer would form, or last at a process's temperature, isn't tested here. Each reactant and product is at its lowest found, in a cell of its own with the whole layer. But RhCl(CO)2* was sought by landing the free molecule, so a lower form may lie behind a barrier. A path may pass through such a form, and the values still count from the given one.", "the_layer_alone_in_rev-vdW-DF2": {"copies_by_their_bonds": {"H to 3 Rh": 6}}, "search": "The learned potential PET-MAD began 18 scans and 40 guesses with the bonds half made, tried tops in 80 further arrangements of the spectators, and refined the lowest. DFT tried 3 of its lowest paths, and a lower one may exist. Moves between sites, of the spectators too, are taken to be faster than the step.", "known_errors": ["Against 15 barriers of small molecules on Ru, Rh, Ir and NiAl, derived from measurements (three are those of functionals that match molecular beams, one of them RPBE), the mean absolute error was 0.41 eV (46% of the mean size) in rev-vdW-DF2, 0.50 (55%) in r²SCAN+rVV10, 0.35 (39%) in optB88-vdW and 0.16 (18%) in RPBE. On average rev-vdW-DF2 put the 7 from the gas 0.56 eV (77%) too low, the 5 splittings on the surface 0.29 eV (31%) too low and the 3 recombinations 0.28 eV (22%) too high. In rev-vdW-DF2, 29 differences between them of over 0.2 eV (0.87 on average) were 58% off, and 86% had the right sign. So rev-vdW-DF2 missed our pass mark (0.2 eV and 25%, with differences under 50% off and 85% right in sign). RPBE met it. Trends between faces are barely tested. No measured case had a halogen, a precursor or a large ligand, or was on Mo or a silicide.", "In all 26 whole reactions that were checked against tabulated enthalpies (of metal halides, carbonyls and RuO₄), all four methods put the way from the gaseous precursor to the film too far uphill, by a mean 1.6 to 1.9 eV a molecule (47% to 57% of the mean size). Their spread doesn't show this error, and how it's shared among the steps is unknown.", "That check is of clean faces. Among spectators only two values were checked, water's binding among O on Ru and CO's barrier to burning among O on Rh (with 0.44 of a layer, against the measured 0.5), and the mean absolute error was 0.18 eV (20% of the mean size) in rev-vdW-DF2, 0.33 (37%) in r²SCAN+rVV10, 0.18 (21%) in optB88-vdW and 0.27 (30%) in RPBE. These are too few for a pass.", "A lower arrangement may exist. A fragment that is no step's reactant has seldom had such a start.", "Of 161 random states and tops on covered faces, a search twice as long from another seed found one lower by over 0.1 eV for 29 (18%), by 1.12 eV at most, and only a higher one for 25. It found one for 1 of the 2 that had none.", "In 14 random cases with no spin in the narrower cells, VASP's r²SCAN+rVV10 gave the saddles' heights over their two ends within 0.008 eV of this program's on average (1.0% of their mean size), and 0.04 eV at worst."], "outcome": "The top is a saddle that was converged on DFT's forces, with a negative curvature along its mode. DFT relaxations from its two sides gave the structures before and after it. Those could stop at 0.05 eV/Å, so either may be a shelf and no true minimum.", "top_above_the_reactants_eV": {"covered": {"rev-vdW-DF2": 0.03, "r²SCAN+rVV10": -0.01, "optB88-vdW": 0.09, "RPBE": 0.22, "range": "0.23 eV, of values near zero (0.10 eV without RPBE)"}, "clean": {"rev-vdW-DF2": 0.23, "r²SCAN+rVV10": 0.25, "optB88-vdW": 0.24, "RPBE": 0.19}}, "top_above_the_free_molecule_eV": {"covered": {"rev-vdW-DF2": -3.34, "r²SCAN+rVV10": -3.91, "optB88-vdW": -3.25, "RPBE": -1.46, "range": "2.45 eV, 82% of their mean size (0.66 eV without RPBE)", "signs": "agree"}, "clean": {"rev-vdW-DF2": -3.34, "r²SCAN+rVV10": -3.88, "optB88-vdW": -3.3, "RPBE": -1.73}}, "rise_of_the_top_from_the_clean_face_eV": {"rev-vdW-DF2": 0.0, "r²SCAN+rVV10": -0.03, "optB88-vdW": 0.05, "RPBE": 0.27, "range": "0.30 eV, of values near zero (0.08 eV without RPBE)", "signs": "too near zero to tell"}, "entrance": "PET-MAD pressed the molecule through the layer onto the slab and lifted it off in several ways, and DFT relaxed only the highest point of the lowest one or two, with the height of its centre held and springs that keep its bonds from stretching far, which can raise it. A point whose layer then moved by over 0.8 Å is passed over, so the easiest way in may be lower. It lay 2.6 Å from the slab, and at -0.54 eV against the free molecule in rev-vdW-DF2. So no clear barrier over the gas was seen, but the potential may hide one further in.", "rates": {"about": "By transition-state theory, at kT/h over the highest in free energy of the top and the two sides, with no tunnelling, diffusion or count of equivalent paths. Where two fragments meet, a constant is per site, and is to be multiplied by both coverages. The adsorbate's atoms vibrate harmonically on a rigid slab, with imaginary modes and those under 50 cm⁻¹ raised to that, which understates the entropy of what is loosely bound. They leave out the layer's own vibrations and the entropy of its arrangements. The products apart have no energy here, so no rise to them is counted.", "°C": [200, 300, 400], "forward": {"rev-vdW-DF2_zero_point_change_to_the_top_eV": -0.02, "rev-vdW-DF2_prefactor_over_the_top_at_300_°C_per_s": "1.4e+12", "log10_rate_constant_per_s": {"rev-vdW-DF2": [12.0, 12.0, 12.0], "r²SCAN+rVV10": [12.5, 12.4, 12.4], "optB88-vdW": [11.4, 11.5, 11.6], "RPBE": [10.0, 10.4, 10.7], "range": [2.5, 2.0, 1.7], "range_without_RPBE": [1.1, 0.9, 0.8]}}, "from_the_gas": {"about": "Of an ideal gas that is trapped at every collision, and then either leaves or takes this step, on 15 sites a nm². It assumes a free way to where the path begins, which may be a ready hole in the layer, so the real chance may be orders of magnitude lower.", "collisions_per_site_and_s_at_10_Pa": [5800.0, 5300.0, 4900.0], "log10_chance_per_collision_if_the_way_in_is_free": {"rev-vdW-DF2": [0.0, 0.0, 0.0], "r²SCAN+rVV10": [0.0, 0.0, 0.0], "optB88-vdW": [0.0, 0.0, 0.0], "RPBE": [0.0, 0.0, 0.0], "range": [0.0, 0.0, 0.0], "range_without_RPBE": [0.0, 0.0, 0.0]}}}, "in_rev-vdW-DF2": {"apart": {"RhCl(CO)2*": "Rh to 3 Rh; C to 1 Rh (×2); Cl to 1 Rh"}, "along_the_path": {"before": {"eV_against_the_top_on_the_structures_mesh": -0.04, "parting_Rh1–Cl6_Å": 2.45, "bonded": "Rh to 3 Rh; C to 3 Rh; C to 1 Rh; Cl to 1 Rh"}, "top": {"eV_against_the_top_on_the_structures_mesh": 0.0, "parting_Rh1–Cl6_Å": 2.64, "bonded": "Rh to 3 Rh; C to 3 Rh; C to 1 Rh; Cl to 2 Rh"}, "after": {"eV_against_the_top_on_the_structures_mesh": -0.09, "parting_Rh1–Cl6_Å": 3.66, "bonded": "Rh to 3 Rh; C to 3 Rh; C to 1 Rh; Cl to 3 Rh"}}, "at_the_top": {"bonds_to_the_slab_Å": {"Rh1–Rh(s)": [2.49, 2.64, 2.83], "C2–Rh(s)": [2.0, 2.01, 2.18], "C4–Rh(s)": [2.02], "Cl6–Rh(s)": [2.38, 2.77]}, "own_bonds_Å": {"Rh1–O3": 2.2, "C2–O3": 1.23, "Rh1–C4": 1.93, "C4–O5": 1.18, "Rh1–Cl6": 2.64}, "bader_charge_e": -0.67, "bader_charges_e": {"Rh1": 0.43, "C2": 0.62, "O3": -1.07, "C4": 0.82, "O5": -1.08, "Cl6": -0.39}, "work_function_eV": {"the_layer_alone": 5.48, "with_it": 5.67}, "wavenumbers_cm-1": "58i 46 64 98 112 175 199 205 219 252 349 375 409 417 431 501 1510 1795", "to_the_nearest_spectators_Å": ["C2–H(l) 3.13", "C2–H(l) 3.14", "Cl6–H(l) 3.48"], "structure_Å": "Rh1 0.00 0.00 2.10; C2 0.84 -2.37 1.35; O3 0.72 -2.03 2.53; C4 -0.81 1.75 2.06; O5 -1.23 2.50 2.88; Cl6 2.55 0.70 2.18; Rh(s) -1.81 -0.72 0.04; Rh(s) -0.51 1.62 0.07; Rh(s) 0.86 -0.76 -0.11; Rh(s) -0.49 -3.10 0.03; Rh(s) 2.19 -3.10 0.07; Rh(s) 2.20 1.58 -0.01; Rh(s) 3.53 -0.72 0.01; H(l) 3.56 -3.87 1.01; H(l) -1.88 -3.89 1.01; H(l) 4.91 -1.55 0.97"}}, "run_times": ["a search for a fragment's layers with the learned potential PET-MAD (88 atoms): 686 s on 16 vCPUs (AMD EPYC).", "anneals by molecular dynamics, and relaxations with a learned potential, and not DFT (70 atoms): 62 s on one shared H100.", "relaxations with a learned potential, and not DFT (70 atoms): 1 s on one shared H100.", "rev-vdW-DF2 relaxation of a slab in our DFT code, 4 runs (70 atoms): 29 to 44 s each on 16 vCPUs (AMD EPYC).", "rev-vdW-DF2 single point on a slab in our DFT code, with a search for lower electronic states, 3 runs (70 to 76 atoms): 61 to 273 s each on 16 vCPUs (AMD EPYC, Intel Xeon).", "a search for a fragment's poses with the learned potential PET-MAD (70 atoms): 605 s on 16 vCPUs (AMD EPYC).", "a search for a step's saddles with the learned potential PET-MAD, 2 runs (70 to 76 atoms): 454 to 923 s each on 16 vCPUs (AMD EPYC, Intel Xeon).", "a search for a fragment's poses among spectators with the learned potential PET-MAD (76 atoms): 491 s on 16 vCPUs (AMD EPYC).", "rev-vdW-DF2 search for a saddle and its ends in our DFT code, with the learned potential PET-MAD choosing the steps (76 atoms): 1,022 s on 16 vCPUs (Intel Xeon).", "r²SCAN+rVV10 single point on a slab in our DFT code, with a search for lower electronic states, 2 runs (70 to 76 atoms): 95 to 325 s each on 16 vCPUs (AMD EPYC, Intel Xeon).", "optB88-vdW single point on a slab in our DFT code, with a search for lower electronic states, 2 runs (70 to 76 atoms): 34 to 43 s each on 16 vCPUs (AMD EPYC).", "RPBE single point on a slab in our DFT code, with a search for lower electronic states, 2 runs (70 to 76 atoms): 29 to 33 s each on 16 vCPUs (AMD EPYC).", "rev-vdW-DF2 force constants of an adsorbate by finite differences in our DFT code (76 atoms): 1,648 s on 16 vCPUs (Intel Xeon)."]}